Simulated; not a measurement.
{"formula": "ZrTiF6", "space_group": "R-3m", "property": "surface energy and band edges", "of": {"face": "(0 0 0 1)", "termination": "half a plane of Ti, with 3 F at 1.20 Å beneath it as cut"}, "method": {"name": "r²SCAN+U (U = 1.4 eV on Ti) on a slab", "program": "dft"}, "notes": ["The cut leaves half of one plane on each side, and a face that ends in a whole plane can have very different values.", "The cut breaks 10.1 Ti–F (2.11 Å) bonds per nm², for the two new faces together.", "In the slab, the orbitals that have a U started from the crystal's own filling. The free atoms were slightly shaken. The outer ions' other fillings weren't searched, and one may lie lower.", "The slab is bare and stoichiometric. A learned potential (PET-OMat) chose its cut and starting positions, from which r²SCAN+U relaxed it.", "The remaining notes are on the crystal's structure and ground state.", "In our tests on five chlorides and bromides, the gap in r²SCAN with a U was up to 1.5 eV too narrow. We have tested no fluoride, whose gap may be several eV too narrow.", "r²SCAN+U can choose the wrong magnetic order, or give one to a crystal that really has none.", "With a U, an order of the d orbitals can distort a crystal far more than it really does."], "caution": "Some of these results are doubtful; see the notes after them.", "values": {"surface_energy_J_per_m2": null, "ionisation_energy_eV": null, "electron_affinity_eV": null}, "structure": {"cell": {"a": 5.866, "c": 14.2}, "sites": [["Zr", "3a", 0, 0, 0], ["Ti", "3b", 0, 0, 0.5], ["F", "18h", 0.1622, 0.8378, 0.082]], "relaxed_in": "r²SCAN+U (U = 1.4 eV on Ti)", "starting_structure": "a measured one from the Crystallography Open Database", "slab": {"atoms": 48, "thickness_A": 14.2, "surface_cell": {"a": 5.87, "b": 10.16, "gamma": 90.0}}}, "ground_state": {"method": "r²SCAN+U", "program": "dft", "energy_above_hull_meV_per_atom": 34, "magnetic_order": "antiferromagnetic"}, "notes_on_the_results": {"notes": ["The slab, or the cell that it's set against, may not have kept the crystal's state of spins and orbitals. More than 3.5 Å below the face, neighbouring atoms move 0.7 Å against each other as the slab relaxes, so it may no longer be a piece of this crystal. So its figures are unreliable, and none is given as a value.", "The remaining notes are on the crystal's structure and ground state.", "The crystal's structure is within 0.1 Å of space group Fm-3m.", "The crystal's relaxation began in space group Fm-3m with 8 atoms in the primitive cell, and didn't keep that symmetry."], "on_the_method": {"known_error": "None applies, since it gives no value."}}, "run_times": {"this_property": ["The learned potential PET-OMat, first guess at the structure, which DFT may not use (16 atoms): 10 s on 4 vCPUs (Intel Xeon).", "The learned potential PET-OMat, screening and relaxations of candidate slabs, 3 runs (at most 96 atoms): from 2.3 min (1 face) to 6.3 min (13 faces) on 16 vCPUs, summing to 11 min.", "r²SCAN+U relaxation in a fixed cell, 8 runs (spin-polarised): from 34 s (16 atoms, 42 k-points, 5 steps) to 15 min (48 atoms, 4 k-points, cell with vacuum, 28 steps) on 16 vCPUs (Intel Xeon), summing to 51 min.", "r²SCAN+U single point, 3 runs (16 atoms, spin-polarised): from 19 s to 31 s (both of those: 48 k-points) on 4 vCPUs (Intel Xeon), summing to 79 s.", "r²SCAN+U single point, 6 runs (spin-polarised, cell with vacuum): from 31 s (32 atoms, 9 k-points) to 3.1 min (48 atoms, 8 k-points) on 16 vCPUs (Intel Xeon), summing to 11 min.", "r²SCAN+U single point with band energies (48 atoms, 16 k-points, bands at 38 k-points, spin-polarised, cell with vacuum): 3.5 min on 16 vCPUs (Intel Xeon).", "r²SCAN+U single point with band energies (16 atoms, 24 k-points, bands at 1 k-point, spin-polarised): 15 s on 4 vCPUs (Intel Xeon).", "HSE06 single point with band energies (16 atoms, 24 k-points, bands at 3 k-points, spin-polarised): 50 s on 16 vCPUs (Intel Xeon).", "HSE06 single point, with its SCF unconverged (32 atoms, 9 k-points, spin-polarised, cell with vacuum): 4.6 min on 16 vCPUs (Intel Xeon).", "HSE06 single point (32 atoms, 9 k-points, spin-polarised, cell with vacuum): 66 min on 16 vCPUs (Intel Xeon).", "Together these used 40 vCPU-hours.", "These runs were for 4 cuts of its faces together."]}}